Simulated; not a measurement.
{"formula": "AuIn5Se8", "space_group": "P-42m", "property": "electronic permittivity and Born charges", "method": {"name": "HSE06 perturbation theory, with the ions held, on the structure from r²SCAN+rVV10", "program": "dft", "known_error": "In our tests of HSE06 on 19 crystals without moments, the electronic permittivity was typically 2% from the measured one, and at worst 35% too low."}, "notes": ["The values leave out spin–orbit coupling."], "caution": "Some of these results are doubtful; see the notes after them.", "values": {"electronic_permittivity": null, "refractive_index": null, "principal_refractive_indices": null, "birefringence": null, "reflectance_below_the_gap": null, "electronic_polarisability_Å3_per_formula_unit": null, "electronic_permittivity_tensor": null, "born_charges_e": null}, "structure": {"cell": {"a": 5.794, "c": 11.662}, "sites": [["Au", "1a", 0, 0, 0], ["In", "1b", 0.5, 0.5, 0.5], ["In", "4m", 0, 0.5, 0.2433], ["Se", "4n", 0.2245, 0.2245, 0.3875], ["Se", "4n", 0.2757, 0.2757, 0.8876]], "relaxed_in": "r²SCAN+rVV10", "starting_structure": "a calculated one, made by putting other elements into a structure from the Materials Project or the Crystallography Open Database and relaxing it with the learned potential PET-OMat"}, "ground_state": {"method": "r²SCAN+rVV10", "program": "dft", "energy_above_hull_meV_per_atom": 26, "magnetic_order": "none"}, "notes_on_the_results": {"notes": ["The numbers that follow are only as calculated, and are too unsure to count as results. The response to a field didn't converge with the k-points of our usual mesh, and no finer one was run.", "Electronic permittivity ε∞, with the ions held: 7.23 in the plane of a and b and 7.27 along c, with a mean of 7.24. Well below the gap and above the vibrations, the mean gives a refractive index of 2.692, and the birefringence is 0.006, with the higher index for a field along c.", "Born charges in e, as means over directions: Au +1.42, In1 +2.88 (principal values +2.60, +2.60 and +3.44), In2 +2.88, Se1 −2.17 (principal values −2.66, −2.61 and −1.25), Se2 −1.78 (principal values −2.65, −1.68 and −1.00).", "Where the gap without exact exchange is narrow or closed, as it is here, HSE06's electronic permittivity can be far off.", "The structure's stability wasn't tested in HSE06. In r²SCAN+rVV10 a vibration at Γ is imaginary, at 22i cm⁻¹.", "The remaining notes are on the crystal's structure and ground state.", "In r²SCAN+rVV10, a gap as narrow as this crystal's is often half the real one, or less."]}, "run_times": {"this_property": ["HSE06 single point (14 atoms, 32 k-points): 2.0 min on 16 vCPUs (Intel Xeon).", "HSE06 DFPT permittivity and Born charges with their ground state (14 atoms, 32 k-points): 35 min on 32 vCPUs (Intel Xeon).", "Together these used 19 vCPU-hours."]}}